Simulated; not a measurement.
{"formula": "MgTiO3", "space_group": "R-3", "property": "a calculation that gave no result", "of": {"calculation": "a search for hops in a learned potential", "settings": {"ion": "O", "by": "interstitial"}}, "method": {"name": "a search for hops in a learned potential, for the crystal as relaxed in r²SCAN", "program": "UPET 0.3.1, and the DFT code"}, "notes": ["The remaining notes are on the crystal's structure and ground state.", "In a wide-gap oxide of Ti, V, Nb, Ta, Mo or W, the gap in r²SCAN is typically 0 to 15% below the measured edge of absorption, by our tests."], "structure": {"cell": {"a": 5.054, "c": 13.879}, "sites": [["Mg", "6c", 0, 0, 0.1454], ["Ti", "6c", 0, 0, 0.356], ["O", "18f", 0.0177, 0.3717, 0.92]], "relaxed_in": "r²SCAN", "starting_structure": "a measured one from the Crystallography Open Database"}, "ground_state": {"method": "r²SCAN", "program": "dft", "energy_above_hull_meV_per_atom": 0, "magnetic_order": "none"}, "notes_on_the_results": {"notes": ["No barrier is given for interstitial O, since the search in the learned potential failed to reach the saddle of a hop that may decide the barrier, and a second search, in PET-OMat, gave no sound path either. So DFT had no sound path to calculate. The search ran in the learned potential PET-MAD, in a supercell of 80 atoms that repeats every 10.1 Å, with the crystal's lattice held. The interstitial and its saddles were then relaxed again in a cell of 320 atoms (14.9 Å), whose energies are given. The potential has no notion of charge. The interstitial can rest in several forms. Form A is at (0.05, 0.58, 0.12), with 1 Ti at 1.95 Å, 1 Mg at 2.02 Å and 1 O at 1.46 Å. Form B, which is 0.10 eV higher, is at (0.22, 0.24, 0.04), with 1 Mg at 1.99 Å, 2 Ti at 2.00 to 2.25 Å and 1 O at 1.44 Å. Energies are counted from the interstitial's lowest form. The interstitial's lowest hops are one from form A to form B, in which 2 atoms move together, by 0.84 and 0.79 Å, with its saddle at 0.10 eV; one from form A to form B, in which 2 atoms move together, by 2.26 and 0.79 Å, at 1.07 eV; one from form A to form B, in which 2 atoms move together, by 3.08 and 0.84 Å, at 1.08 eV (0.84 in the smaller cell); one from form A to form B, in which 2 atoms move together, by 2.20 and 0.84 Å, at 1.27 eV in the smaller cell. A saddle that is given only for the smaller cell couldn't be followed into the larger. Of 32 candidate hops, 5 were followed to a saddle, and 1 of those proved to be several hops in a row. As the potential relaxes them, without DFT, the hops that it followed to a saddle cross the crystal in the ab plane at 1.08 eV, which is at best an upper limit. That figure doesn't count as a value. Halfway along, and roughly relaxed by the potential in the smaller cell, 2 hops whose saddles weren't reached lie at 0.15 eV and 0.18 eV. The search broke down there, so that is no result. Every barrier, place, length and energy here, but the perfect crystal's, comes from structures that the learned potential relaxed and DFT didn't. Fixed settings of the search for hops, unless a run says otherwise: BFGS relaxes the defect's forms to 0.015 eV/Å or for 150 steps, whichever comes first. A band starts with 5 to 9 images between its ends, and has springs of 1 eV/Å² and the improved tangent. FIRE moves it to 0.3 eV/Å or for 25 steps, and then, with its top image climbing and looser limits for the others, to 0.04 eV/Å or for 80 steps. A band that passes a resting place is split there. A top image that hasn't settled is then moved on its own, by BFGS. A hop is given up if its ends relax to other places, if over 0.12 eV/Å is left on its top image, or if an atom jumps over 2.2 Å between images. In a larger cell BFGS relaxes each form and saddle to 0.01 eV/Å or for 110 steps, with a saddle kept from moving along its band. Any band still running 120 minutes into the search is stopped, and so is any relaxation at 180 minutes. Within one search, any second potential only recalculates the energies, with no atom moved, and its figures aren't given here.", "In hindsight, the atoms don't move in step in the hops whose moves are 2.26 and 0.79 Å; and 3.08 and 0.84 Å, though they're said to move together. At the top of each path, at least one of them has under a third of the fastest one's pace, for the length of its move."]}, "run_times": {"this_calculation": ["The learned potential PET-MAD, relaxations and nudged elastic bands for an interstitial's hops (81 atoms, at least 5 paths, minima and saddles relaxed again with 321 atoms): 2.0 h on 16 vCPUs (AMD EPYC).", "The learned potential PET-OMat, relaxations and nudged elastic bands for an interstitial's hops (81 atoms, at least 12 paths, minima and saddles relaxed again with 321 atoms): 82 min on 16 vCPUs (AMD EPYC).", "Together these used 55 vCPU-hours."]}}